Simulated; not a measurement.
{"formula": "KNpTaO6", "space_group": "Imma", "property": "relaxed structure and formation energy", "method": {"name": "r²SCAN+U (U = 1 eV on Np)", "program": "dft", "known_error": "On 18 oxides and halides of Np and Pu in our tests, each left out of the fit of its elements' energies, it missed measured formation enthalpies by 0.04 eV per atom on average, but, partly against estimated enthalpies, it put some halides 0.05 to 0.27 too low."}, "notes": ["A learned potential took the relaxation's first steps, and DFT finished it. No distortion of lower symmetry was looked for, except any that an order of spins or orbitals brings, so the crystal may be unstable against one.", "The values with spin–orbit coupling rest on a further run, with no atom moved and the spins started along c. All the others leave it out.", "The hull is built from a list of measured and predicted phases of these elements, in the same method. Most of those were relaxed by a learned potential and then loosely by DFT, which in a few left the potential's cell as it was.", "The energies of the metals with a U, and of O₂, F₂ and Cl₂, each have a shift that is fitted to measured formation enthalpies.", "A label such as O1 counts that element's sites, in the structure's order.", "The formation energy is relative to bcc K, Np's fitted energy, bcc Ta and O₂'s fitted energy.", "Our list of phases has no other structure of this formula, so none was compared.", "The moments on neptunium are the spins alone, without the orbital moment, which opposes the spin and is usually as large or larger. The real moments on neptunium, and their order, may be quite different, or they may vanish.", "Neptunium has no stable isotope, so this crystal is radioactive.", "Its gap is called direct or indirect in the zone of the magnetic cell, which is twice as large as the crystal's primitive cell and folds its bands.", "The formation energy isn't corrected for spin–orbit coupling.", "In our tests on NpO₂ and PuO₂, the gap in r²SCAN+U was 0.9 to 1.4 eV too narrow (against the measured gaps in McCleskey et al., J. Appl. Phys. 113, 013515, 2013).", "With spin–orbit coupling a gap in r²SCAN+U is usually too narrow, so it needn't be nearer the real one than the gap without.", "r²SCAN+U can choose the wrong magnetic order, or give one to a crystal that really has none."], "caution": "Some of these results are doubtful; see the notes after them.", "values": {"formation_energy_eV_per_atom": -2.907, "energy_above_hull_meV_per_atom": 68, "band_gap_eV": 2.36, "gap_is_direct": true, "least_direct_gap_eV": 2.36, "density_g_per_cm3": 5.98, "volume_Å3_per_atom": 17.05, "magnetic_order": "antiferromagnetic", "kind_of_order_is_decided_in_this_method": true, "net_moment_μB_per_formula_unit": 0.0, "band_gap_with_spin_orbit_eV": 1.95, "dimensions_of_bonding": 3, "is_polar": false, "nearest_neighbours_Å": {"Ta–O": 1.95, "Np–O": 2.04, "K–O": 2.88}, "neighbours": {"K": "9 O (1 at 2.88, 4 at 3.37 and 4 at 3.41 Å) [3 more O at 3.70 to 3.73 Å]", "Np": "6 O (4 at 2.04 and 2 at 2.09 Å) [NpO₆ octahedron]", "Ta": "6 O (2 at 1.95 and 4 at 1.99 Å) [TaO₆ octahedron]", "O1": "2 Ta at 1.95 Å (143° apart) and 1 K at 2.88 Å", "O2": "2 Np at 2.09 Å (136° apart)", "O3": "1 Ta at 1.99 Å, 1 Np at 2.04 Å and 2 K at 3.37 and 3.41 Å"}, "shortest_distances_of_other_pairs_Å": {"Ta–Ta": 3.7, "Np–Ta": 3.78, "Np–Np": 3.89, "K–Ta": 3.95}, "lowest_mixture_of_other_formulas": [{"formula": "K2Np2O7", "space_group": "Imma", "share_of_atoms": 0.489, "formation_energy_eV_per_atom": -2.816, "structure_is_from": "Alexandria"}, {"formula": "NpTa3O10", "space_group": "Fddd", "share_of_atoms": 0.311, "formation_energy_eV_per_atom": -3.246, "structure_is_by_analogy": true}, {"formula": "K2Ta4O11", "space_group": "R-3c", "share_of_atoms": 0.189, "formation_energy_eV_per_atom": -3.118, "structure_is_from": "the Materials Project"}, {"formula": "O2", "share_of_atoms": 0.011}], "energy_above_that_mixture_meV_per_atom": 68}, "structure": {"cell": {"a": 7.405, "b": 7.777, "c": 10.661}, "sites": [["K", "4e", 0, 0.25, 0.5776], ["Np", "4a", 0, 0, 0], ["Ta", "4c", 0.25, 0.25, 0.25], ["O", "4e", 0, 0.25, 0.3073], ["O", "4e", 0, 0.25, 0.9271], ["O", "16j", 0.1977, 0.068, 0.1239]], "relaxed_in": "r²SCAN+U (U = 1 eV on Np)", "before_relaxation": {"source": "a calculated one from the Alexandria database", "space_group": "Imma", "cell": {"a": 7.471, "b": 7.828, "c": 10.753}, "sites": [["K", "4e", 0, 0.25, 0.5898], ["Np", "4a", 0, 0, 0], ["Ta", "4c", 0.25, 0.25, 0.25], ["O", "4e", 0, 0.25, 0.308], ["O", "4e", 0, 0.25, 0.9274], ["O", "16j", 0.1961, 0.067, 0.1247]]}}, "notes_on_the_results": {"notes": ["Through its 6 O, Np shares corners with 2 Np (Np–O–Np 136°) and 4 Ta. Through its 6 O, Ta shares corners with 4 Np and 2 Ta (Ta–O–Ta 143°). That count leaves out K.", "Occupations of the f shells' natural orbitals, out of 1 for each spin, with U = 1 eV on Np: Np, majority 1.00, 0.38, 0.36, 0.33, 0.14, 0.13 × 2 and minority 0.27, 0.26, 0.22, 0.13 × 2, 0.12, 0.00. These 5f orbitals are found without spin–orbit coupling, which would mix them, so the real states are combinations of them.", "The electrons with a U may settle in several states, and this is the lowest that a search found in this cell.", "Its band edges weren't searched for again with spin–orbit coupling, so its gap with that may be too wide."]}, "run_times": {"relaxation_and_ground_state": ["The learned potential PET-OMat, first guess at the structure, which DFT may not use (18 atoms): 9 s on 4 vCPUs (AMD EPYC).", "r²SCAN+U single point, 10 runs: from 16 s (18 atoms, 3×3×3 k-mesh, light settings) to 67 s (36 atoms, 16 k-points, spin-polarised, light settings) on 4 vCPUs (Intel Xeon), summing to 6.5 min.", "r²SCAN+U single point, 8 runs (spin-polarised): from 15 s (18 atoms, 128 k-points) to 63 s (36 atoms, 64 k-points) on 16 vCPUs, summing to 4.7 min.", "r²SCAN+U search for the lowest filling of the orbitals, 2 runs (spin-polarised, light settings): 18 s (36 atoms, 4 k-points) and 3.1 min (18 atoms, 2×2×2 k-mesh) on 4 vCPUs (Intel Xeon).", "r²SCAN+U relaxation (18 atoms, 3×3×3 k-mesh, spin-polarised, 7 steps): 72 s on 16 vCPUs (Intel Xeon).", "r²SCAN+U single point with band energies, 3 runs (36 atoms, spin-polarised): from 17 s (18 k-points, bands at 11 k-points) to 2.2 min (64 k-points, bands at 42 k-points) on 16 vCPUs, summing to 3.8 min.", "r²SCAN+U+SOC single point with band energies (36 atoms, 18 k-points, bands at 11 k-points): 3.1 min on 16 vCPUs (AMD EPYC).", "Together these used 4.1 vCPU-hours."]}}